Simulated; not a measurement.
{"formula": "TiV2C2", "space_group": "Immm", "property": "Bader charges", "method": {"name": "r²SCAN, with Bader's analysis of the density", "program": "our DFT code", "known_error": "In our tests on over 100 crystals, our DFT code's and VASP's mean charges of an element differed by 0.01 e in the median, and by about 0.3 e at most, in perchlorates, where our DFT code's match a calculation with all the electrons."}, "notes": ["A Bader charge is not an oxidation state: in a salt it's usually smaller, and in an alloy it also counts how the atoms share the space.", "Our own script averages the atoms' charges, and gives any maximum of the density on a bond between two like atoms of a non-metal or metalloid to those atoms.", "Electrons between the atoms, as in an electride, count as an atom's unless the density has a maximum there."], "structure": {"cell": {"a": 2.996, "b": 4.008, "c": 9.201}, "sites": [["Ti", "2a", 0, 0, 0], ["V", "4i", 0, 0, 0.3107], ["C", "4j", 0.5, 0, 0.1653]], "relaxed_in": "r²SCAN", "starting_structure": "a calculated one from the Alexandria database"}, "values": {"mean_charges_e": {"Ti": 1.51, "V": 1.18, "C": -1.94}, "mean_basin_volumes_Å3": {"Ti": 10.2, "V": 10.6, "C": 12.0}}, "ground_state": {"method": "r²SCAN", "program": "our DFT code", "energy_above_hull_meV_per_atom": 13, "magnetic_order": "none"}, "run_times": {"this_property": ["Our DFT code, r²SCAN single point with Bader charges (5 atoms, 1,536 k-points): 14 s on 4 vCPUs (AMD EPYC)."]}}